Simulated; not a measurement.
{"formula": "HfAu2", "space_group": "I4/mmm", "property": "relaxed structure and ground state", "method": {"name": "r²SCAN+rVV10", "program": "dft", "spin_orbit_shift_from": {"band gap": "r²SCAN+rVV10+SOC", "formation energy": "r²SCAN+rVV10+SOC"}, "in_general": "The crystal is relaxed with density functional theory in a plane-wave PAW code, using r²SCAN+rVV10, with spin. That is r²SCAN, a meta-GGA functional, with the nonlocal rVV10 term for dispersion forces. DFT starts from a learned potential's guess (PET-MAD or PET-OMat) where that lies near the starting structure, and from the starting structure too where the guess goes far. A few collinear magnetic orders are tried wherever a moment survives, and the relaxation keeps the starting symmetry unless such an order lowers it. All this is at 0 K, for perfectly ordered crystals, without zero-point energy, spin–orbit coupling or a Hubbard U.", "caveats": ["In tests, the formation energies of hafnium's oxides and nitrides differed by up to 0.07 eV per atom between programs that used the same functional."]}, "caution": "Some of these results are doubtful; see the notes after them.", "structure": {"cell": {"a": 3.534, "c": 8.696}, "sites": [["Hf", "2a", 0, 0, 0], ["Au", "4e", 0, 0, 0.3323]], "relaxed_in": "r²SCAN+rVV10", "starting_structure": "a calculated one from the Materials Project", "before_relaxation": {"space_group": "I4/mmm", "cell": {"a": 3.546, "c": 8.713}, "sites": [["Hf", "2a", 0, 0, 0], ["Au", "4e", 0, 0, 0.3326]]}}, "values": {"volume_Å3_per_atom": 18.1, "density_g_per_cm3": 17.5, "formation_energy_eV_per_atom": -0.606, "cohesive_energy_eV_per_atom": 5.38, "band_gap_eV": 0.0, "formation_energy_with_spin_orbit_eV_per_atom": -0.641, "band_gap_with_spin_orbit_eV": 0.0, "magnetic_order": "ferromagnetic", "net_spin_moment_μB_per_formula_unit": 0.17, "largest_atomic_spin_moment_μB": 0.09}, "notes_on_the_results": {"notes": ["Relaxed HfAu₂: space group I4/mmm, 3 atoms in the primitive cell, 18.10 Å³ per atom, 17.50 g/cm³", "Neighbours: Hf has 10 Au at 2.89 Å and 4 Hf at 3.53 Å. Au has 5 Au (4 at 2.88 and 1 at 2.92 Å) and 5 Hf at 2.89 Å.", "Formation energy: −0.606 eV per atom, from hcp Hf (space group P6_3/mmc) and fcc Au (space group Fm-3m).", "Magnetism: undecided, since the lowest states are too close to rank with confidence. The results here are for one of them, which is ferromagnetic, with a net moment of 0.17 μB per formula unit (μ₀M = 0.036 T). The moments within atomic spheres, whose radii are about 0.4 of each atom's shortest bond and so grow with it, are Hf 0.09 μB. DFT often gives a metal weak moments that the real one lacks, so these may not be real.", "No state is clearly lower than this one, of those found from five collinear starts. On the structure relaxed from parallel spins, rougher runs with fewer k-points give the states these energies in meV per Hf: parallel, 0; no moments, +3.1. With each relaxed and with the full k-points, the best other state lies 3.8 meV per Hf higher. One rougher run, whose opposed spins are slight within the atomic spheres, ended 1.5 meV per Hf below parallel spins, and isn't counted among the other states.", "Band gap (r²SCAN+rVV10): none, so it is a metal. The density of states at the Fermi level, averaged over about 0.1 eV, is 0.36 per eV per atom. Its spin polarisation is 26%, in favour of the majority spin.", "In r²SCAN+rVV10 it is a metal with spin–orbit coupling and without it. The coupling hardly changes the density of states at the Fermi level.", "Spin moments in μB with the coupling (and without it, on the same k-mesh), started from the ground state's own along c: net 0.11 (0.16) per formula unit. Orbital moments aren't counted.", "In r²SCAN+rVV10 the coupling lowers the formation energy by 0.035 eV per atom, to −0.641."]}, "run_times": {"this_calculation": ["r²SCAN+rVV10 single point, 7 runs: from 4 s (3 atoms, 200 k-points, spin-polarised) to 34 s (6 atoms, 288 k-points, spin-polarised, light settings) on 4 vCPUs (AMD EPYC), summing to 92 s.", "r²SCAN+rVV10 relaxation (3 atoms, 864 k-points, spin-polarised, 5 steps): 13 s on 4 vCPUs (AMD EPYC).", "r²SCAN+rVV10 relaxation, 2 runs (3 atoms, 4,000 k-points): 8 s (7 steps) and 13 s (spin-polarised, 6 steps) on 16 vCPUs (AMD EPYC).", "r²SCAN+rVV10 single point with band energies (3 atoms, 4,000 k-points, bands at 348 k-points, spin-polarised): 16 s on 16 vCPUs (Intel Xeon).", "r²SCAN+rVV10 single point with density of states (3 atoms, 3,087 k-points, spin-polarised): 9 s on 16 vCPUs (AMD EPYC).", "r²SCAN+rVV10+SOC single point with density of states (3 atoms, 3,087 k-points): 57 s on 16 vCPUs (AMD EPYC).", "Together these used 34 vCPU-minutes."]}}